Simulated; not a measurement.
{"formula": "HfZr2", "space_group": "Cmcm", "property": "electric field gradients and quadrupole couplings", "method": {"name": "r²SCAN", "program": "dft", "known_error": "In our tests on 74 crystals, 83 quadrupole couplings of various elements lay typically 10% from the measured ones, and within 25% four times in five, though small ones can be far off."}, "notes": ["The gradients are for atoms at rest. Vzz is the tensor's principal value of largest size. A coupling is the size of eQVzz/h, for the isotope's tabulated quadrupole moment Q (Stone, IAEA, INDC(NDS)-0833, 2021).", "Spin–orbit coupling is left out, which can move the gradients at and beside Hf. In our tests it moved some heavy elements' by next to nothing, and Bi's in Bi₂Se₃ by over half."], "caution": "Some of these results are doubtful; see the notes after them.", "values": {"sites": {"Hf": {"Vzz_1e21_V_per_m2": 6.91, "asymmetry": 0.26, "Vzz_axis": "along c", "isotope": "177Hf", "quadrupole_coupling_size_MHz": 563, "highest_NQR_line_MHz": 120}, "Zr": {"Vzz_1e21_V_per_m2": 5.09, "asymmetry": 0.12, "isotope": "91Zr", "quadrupole_coupling_size_MHz": 21.7, "highest_NQR_line_MHz": 6.48}}}, "structure": {"cell": {"a": 9.7, "b": 5.598, "c": 5.11}, "sites": [["Hf", "4c", 0, 0.1638, 0.25], ["Zr", "8g", 0.165, 0.6687, 0.25]], "relaxed_in": "r²SCAN", "starting_structure": "a calculated one from the Open Quantum Materials Database"}, "ground_state": {"method": "r²SCAN", "program": "dft", "energy_above_hull_meV_per_atom": 42, "magnetic_order": "none"}, "notes_on_the_results": {"notes": ["At Zr, a coarser mesh of k-points may change the gradient by up to a quarter, or by 0.04 × 10²¹ V/m² where it is small.", "The remaining notes are on the crystal's structure and ground state.", "The crystal lies 42 meV per atom above another structure of this formula, one from OQMD in space group P6/mmm."]}, "run_times": {"this_property": ["r²SCAN single point with electric field gradients (6 atoms, 2,880 k-points): 33 s on 16 vCPUs (Intel Xeon).", "r²SCAN single point with electric field gradients (6 atoms, 1,344 k-points): 54 s on 4 vCPUs (Intel Xeon).", "Together these used 12 vCPU-minutes."]}}